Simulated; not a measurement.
{"formula": "CsHgBeF6", "space_group": "C2", "property": "effective masses", "method": {"name": "r²SCAN without spin–orbit coupling or phonons, as the bare bands' conductivity masses, averaged over each edge's carriers at 300 K", "program": "The DFT code and BoltzTraP2 26.3.1"}, "notes": ["A carrier's mass is the harmonic mean over directions.", "The distance to the next band is the least at one k-point, among the states within 0.1 eV of the edge.", "Spin–orbit coupling on its heavy atoms can change the masses markedly.", "The moments are held in their order, which a real crystal may have lost at 300 K. Another order, even of nearly the same energy, can halve or double a heavy mass.", "Values are capped at 50 mₑ. A heavier mass is only rough, and the interpolation's noise can make it far too light.", "The remaining notes are on the crystal's structure and ground state.", "r²SCAN can choose the wrong magnetic order, or give one to a crystal that really has none."], "caution": "Some of these results are doubtful; see the notes after them.", "values": {"electron_mass_mₑ": 27, "electron_masses_by_direction_mₑ": {"along a": 13, "along c": 33, "along b": "over 50"}, "electron_density_of_states_mass_mₑ": 12, "effective_density_of_conduction_states_at_300_K_per_cm3": 1e+21, "distance_to_the_next_conduction_band_of_its_spin_eV": 4.1, "hole_mass_mₑ": "over 50", "hole_masses_by_direction_mₑ": {"normal to the bc plane": 40, "along c": "over 50", "along b": "over 50"}, "hole_density_of_states_mass_mₑ": 21, "effective_density_of_valence_states_at_300_K_per_cm3": 2.4e+21, "distance_to_the_next_valence_band_of_its_spin_eV": 0.53}, "structure": {"cell": {"a": 5.449, "b": 9.202, "c": 6.35, "beta": 89.68}, "sites": [["Cs", "2a", 0, 0, 0], ["Hg", "2b", 0, 0.3037, 0.5], ["Be", "2b", 0, 0.6297, 0.5], ["F", "4c", 0.1836, 0.5307, 0.3853], ["F", "4c", 0.1531, 0.7288, 0.6525], ["F", "4c", 0.143, 0.302, 0.7884]], "relaxed_in": "r²SCAN", "starting_structure": "a calculated one from the Alexandria database"}, "ground_state": {"method": "r²SCAN", "program": "dft", "energy_above_hull_meV_per_atom": 39, "magnetic_order": "antiferromagnetic"}, "notes_on_the_results": {"notes": ["Electrons: 13.4 mₑ along a, 32.8 along c and 170 along b, with a harmonic mean of 27.0. Their density-of-states mass, with all bands and valleys, is 11.9 mₑ. At the edge's own wavevector, the next band of its spin lies 4.97 eV higher. Among the states within 0.1 eV of the edge, that vertical distance falls to about 4.10 eV.", "Holes: 39.8 mₑ normal to the bc plane, 69 along c and 91 along b, with a harmonic mean of 59. Their density-of-states mass, with all bands and valleys, is 20.7 mₑ. At the edge's own wavevector, the next band of its spin lies 0.65 eV lower. Among the states within 0.1 eV of the edge, that vertical distance falls to about 0.53 eV.", "The gap of these bands, 0.76 eV, is well under HSE06's, 1.99, so their edges may be other states than the real ones, or have other shapes.", "The magnetic cell is twice as large as the crystal's primitive cell. That folds the bands, so the next band can be the same one, brought from another wavevector.", "The remaining notes are on the crystal's structure and ground state.", "The crystal's relaxation moved far from the starting structure.", "Where a spin is spread over several atoms, as here, the gap in r²SCAN was typically about half of HSE06's in our tests."], "on_the_method": {"known_error": "We have no test on magnets or on bands as narrow as its electrons' and holes', whose masses depend strongly on the functional, and whose real carriers often hop as small polarons."}}, "run_times": {"this_property": ["r²SCAN single point with band energies, 4 runs (18 atoms, 120 k-points, spin-polarised): from 21 s (bands at 40 k-points) to 2.0 min (bands at 320 k-points) on 16 vCPUs (Intel Xeon), summing to 4.7 min.", "BoltzTraP2, band interpolation and Boltzmann transport (18 atoms, 4 bands, 58 irreducible k-points): 3 s on 4 vCPUs (Intel Xeon).", "Together these used 76 vCPU-minutes."]}}